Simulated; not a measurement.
{"formula": "Cu2AlBSe4", "space_group": "I-4", "property": "point defect", "of": {"defect": "Eu on Cu's site", "site": ["Cu", "2c", 0, 0.5, 0.25]}, "method": {"name": "HSE06 supercell at one k-point, with the atoms held where r²SCAN left them after a search in PBEsol, and corrected for its size", "program": "VASP 6.6.1, with our DFT code for the band gap and the permittivities, and pydefect 0.10.1 for the correction", "known_error": "Levels of a 4f shell weren't checked against measurement, but in r²SCAN Eu's lay 1.1 and 2.9 eV nearer the valence band, in two crystals, than an empirical model of spectra puts them."}, "notes": ["Each charge's spin was set by Hund's rule. Only the nearest neighbours are listed, so longer bonds may be left out.", "The remaining notes are on the crystal's structure and ground state.", "r²SCAN puts Cu's and Ag's filled d levels too high, so such a compound's gap is typically 0.6 to 1.1 eV too narrow, and can close."], "caution": "Some of these results are doubtful; see the notes after them.", "values": {"host_band_gap_eV": 2.64, "stable_charges": [1, 0], "further_charges_may_be_stable": true, "transition_levels": [{"charges": "+1/0", "above_valence_band_eV": 2.36, "below_conduction_band_eV": 0.28}]}, "structure": {"cell": {"a": 5.424, "c": 10.442}, "sites": [["Cu", "2a", 0, 0, 0], ["Cu", "2c", 0, 0.5, 0.25], ["Al", "2b", 0, 0, 0.5], ["B", "2d", 0, 0.5, 0.75], ["Se", "8g", 0.222, 0.2754, 0.8645]], "relaxed_in": "r²SCAN", "starting_structure": "a calculated one from the Open Quantum Materials Database"}, "ground_state": {"method": "r²SCAN", "program": "our DFT code", "energy_above_hull_meV_per_atom": 35, "magnetic_order": "none"}, "notes_on_the_results": {"notes": ["Charges from +2 to 0 were calculated, in a supercell of 48 atoms whose images lie 10.0 Å apart. There, at one mean-value k-point, away from Γ, VASP relaxed nine defect structures with PBEsol, and then, with r²SCAN, the best at each charge that the defect held. A relaxation stops, often at its first step in the second functional, once it is predicted to gain under 4 meV more in the first or 8 meV in the second, and that gain is counted. One that runs out of steps may have up to 50 meV left. The size correction (after Kumagai and Oba) uses a static permittivity of 9.5. Of two sites it is on the one that is lowest at a charge of +2, by 0.75 eV in PBEsol. Its other charges were started only there, and on another site its levels may differ.", "VASP then ran HSE06 on two of the defect's structures and on the perfect cell, with the atoms held. Those are the states that were stable in r²SCAN or might become so, with any other spin that lay lowest in PBEsol but that neither of the two could hold, and the hybrid hasn't tested any other charge. The valence-band top is the perfect cell's highest level, moved by r²SCAN's step from its k-point to the true top, and the gap of 2.6 eV is HSE06's by our DFT code.", "As the Fermi level rises through the gap, the defect's charge goes from +1 to 0. (+1/0) lies 2.36 eV above the valence-band top and 0.28 eV below the conduction-band bottom. No negative state was found to be stable in the gap.", "Counting from the valence-band top, the study from r²SCAN's energies, in the same gap, has (+1/0) at 2.26 eV.", "At a charge of +1, with seven unpaired electrons and 99% of the atoms' spin on one Eu, it has 4 Se at 2.80 to 2.84 Å, where Cu had 4 Se at 2.44 Å. At a charge of 0, with eight unpaired electrons and 95% of the atoms' spin on one Eu, it has 4 Se at 2.81 to 2.86 Å and 1 Al at 3.35 Å, where Cu had 4 Se at 2.44 Å.", "Where Eu has a partly filled d or f shell, its levels are less sure, since its structures and spins come from semilocal functionals, and a hybrid too can misplace such a shell. Spin–orbit coupling is left out, though it is strong in the f shell of Eu. No run was made at a negative charge, since the search stops where PBEsol shows no level of the defect's own for more electrons, so such a state isn't ruled out.", "HSE06 often makes so wide a gap too narrow, by a few tenths of an eV or, in the widest, by over 2 eV, so levels may lie further from one edge or both than is given, and one just inside the true gap may be missed."]}, "run_times": {"this_property": ["Our DFT code, r²SCAN single point (8 atoms, 75 k-points): 7 s on 4 vCPUs (AMD EPYC).", "Our DFT code, HSE06 single point with band energies (8 atoms, 75 k-points, bands at 3 k-points): 53 s on 16 vCPUs (AMD EPYC).", "Our DFT code, r²SCAN single point with band energies (8 atoms, 128 k-points, bands at 4 k-points): 8 s on 4 vCPUs (AMD EPYC).", "Our DFT code, r²SCAN DFPT Γ-point phonons, permittivity and Born charges with their ground state (8 atoms, 5×5×5 k-mesh, further k-points of its own for the field's response): 35 s on 16 vCPUs (AMD EPYC).", "pydefect, finite-size charge corrections, 7 runs: 2 to 3 s each on 4 vCPUs (AMD EPYC), summing to 15 s.", "Its runs, timed or not, include those on the perfect crystal, and the semilocal search for the defect's structures."]}}